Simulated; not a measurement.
{"formula": "La3SbO7", "space_group": "Cmcm", "property": "electronic permittivity and Born charges", "method": {"name": "HSE06 perturbation theory, with the ions held, on the structure from r²SCAN", "program": "dft", "known_error": "In our tests of HSE06 on 19 crystals without moments, the electronic permittivity was typically 2% from the measured one, and at worst 35% too low."}, "notes": ["The indices and the reflectance, at normal incidence, hold well below the gap and above the vibrations, and the polarisability is by Clausius and Mossotti's relation. A single permittivity is a mean over directions, and the single index and the reflectance follow from the mean electronic permittivity. The principal indices are listed lowest first, and the birefringence is their spread.", "Tensors have x along a and y in the plane of a and b, and a Born tensor is that of the atom at its site's listed position, with a row for each direction of the field. An element's sites are numbered in the structure's order.", "The structure's stability wasn't tested in HSE06.", "The values leave out spin–orbit coupling.", "The remaining notes are on the crystal's structure and ground state.", "The gap in r²SCAN is typically 20 to 30% too narrow, by our tests."], "caution": "The crystal's structure or ground state is in some doubt; see the notes after the results.", "values": {"electronic_permittivity": 3.95, "refractive_index": 1.99, "principal_refractive_indices": [1.968, 1.996, 1.997], "birefringence": 0.029, "reflectance_below_the_gap": 0.109, "electronic_polarisability_Å3_per_formula_unit": 19.6, "electronic_permittivity_tensor": [[3.99, 0, 0], [0, 3.87, 0], [0, 0, 3.98]], "born_charges_e": [{"site": "La1", "mean": 4.12, "tensor": [[3.9, 0, 0], [0, 3.73, 0.14], [0, 0.25, 4.72]]}, {"site": "La2", "mean": 4.11, "tensor": [[4.45, 0.41, 0], [0.33, 3.95, 0], [0, 0, 3.94]]}, {"site": "Sb", "mean": 4.91, "tensor": [[4.72, 0, 0], [0, 4.93, -0.1], [0, -0.63, 5.08]]}, {"site": "O1", "mean": -2.37, "tensor": [[-2.11, 0, 0], [0, -1.59, 0], [0, 0, -3.41]]}, {"site": "O2", "mean": -2.76, "tensor": [[-2.82, -0.02, 0], [0.08, -2.9, 0], [0, 0, -2.58]]}, {"site": "O3", "mean": -2.34, "tensor": [[-2.44, 0.48, -0.13], [0.47, -2.29, 0.09], [-0.19, 0.11, -2.28]]}]}, "structure": {"cell": {"a": 11.181, "b": 7.618, "c": 7.765}, "sites": [["La", "4a", 0, 0, 0], ["La", "8g", 0.2275, 0.2968, 0.25], ["Sb", "4b", 0, 0.5, 0], ["O", "4c", 0, 0.4242, 0.25], ["O", "8g", 0.1305, 0.0236, 0.25], ["O", "16h", 0.1243, 0.3167, 0.5345]], "relaxed_in": "r²SCAN", "starting_structure": "a calculated one from the Materials Project"}, "ground_state": {"method": "r²SCAN", "program": "dft", "energy_above_hull_meV_per_atom": 0, "magnetic_order": "none"}, "notes_on_the_results": {"notes": ["The field's k-mesh was a little too coarse. So the response is corrected by two thirds of the change that r²SCAN shows from that mesh to a converged one, since HSE06's electronic permittivity changed by about that share in our tests. Uncorrected, its mean is 3.91.", "The remaining notes are on the crystal's structure and ground state.", "Learned potentials relaxed some other structures of this formula and put them higher, and DFT didn't calculate them, so one may still be lower."]}, "run_times": {"this_property": ["HSE06 single point (22 atoms, 8 k-points): 37 s on 16 vCPUs (AMD EPYC).", "HSE06 DFPT permittivity and Born charges with their ground state (22 atoms, 8 k-points): 7.8 min on 16 vCPUs (AMD EPYC).", "r²SCAN DFPT permittivity and Born charges with their ground state (22 atoms, 8 k-points): 3.3 min on 4 vCPUs (Intel Xeon).", "r²SCAN DFPT permittivity and Born charges with their ground state (22 atoms, 36 k-points, 192-point k-mesh for the field's response in a reduced basis): 4.2 min on 16 vCPUs (AMD EPYC).", "Together these used 3.6 vCPU-hours."]}}